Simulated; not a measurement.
{"formula": "FeNi2", "space_group": "Cm", "property": "Bader charges", "method": {"name": "r²SCAN, with Bader's analysis of the density", "program": "our DFT code", "known_error": "In our tests on over 100 crystals, our DFT code's and VASP's mean charges of an element differed by 0.01 e in the median, and by about 0.3 e at most, in perchlorates, where our DFT code's match a calculation with all the electrons."}, "notes": ["Sites are numbered by element in the order of the structure's list, and are given only where an element's atoms differ by 0.05 e or more.", "A Bader charge is not an oxidation state: in a salt it's usually smaller, and in an alloy it also counts how the atoms share the space.", "Our own script averages the atoms' charges, and gives any maximum of the density on a bond between two like atoms of a non-metal or metalloid to those atoms.", "Electrons between the atoms, as in an electride, count as an atom's unless the density has a maximum there.", "The remaining notes are on the crystal's structure and ground state.", "r²SCAN puts the magnetic metals Cr, Fe and Co too low in energy beside many of their compounds, so one that has been made can seem unstable, most of all where that element is among its competing phases.", "r²SCAN can give a metal moments that are too large, or that the real one lacks, and can choose the wrong order."], "values": {"mean_charges_e": {"Fe": 0.32, "Ni": -0.16}, "charges_of_unlike_sites_e": {"Ni1": -0.14, "Ni2": -0.11, "Ni3": -0.19, "Ni4": -0.2}, "mean_basin_volumes_Å3": {"Fe": 10.6, "Ni": 11.2}}, "structure": {"cell": {"a": 9.204, "b": 2.528, "c": 5.884, "beta": 105.88}, "sites": [["Fe", "2a", 0, 0, 0], ["Fe", "2a", 0.3295, 0, 0.6635], ["Ni", "2a", 0.0487, 0, 0.6022], ["Ni", "2a", 0.3825, 0, 0.2698], ["Ni", "2a", 0.6633, 0, 0.332], ["Ni", "2a", 0.7191, 0, 0.9377]], "relaxed_in": "r²SCAN", "starting_structure": "a calculated one from the Alexandria database"}, "ground_state": {"method": "r²SCAN", "program": "our DFT code", "energy_above_hull_meV_per_atom": 92, "magnetic_order": "ferromagnetic"}, "notes_on_the_results": {"notes": ["The remaining notes are on the crystal's structure and ground state.", "Another structure of this formula, one from Alexandria in space group I4_1/amd, lies 76 meV per atom below the crystal."]}, "run_times": {"this_property": ["Our DFT code, r²SCAN single point with Bader charges (6 atoms, 1,536 k-points, spin-polarised): 2.7 min on 16 vCPUs (Intel Xeon)."]}}